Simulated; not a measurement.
{"material": "amorphous Al₅₆Hf₄₄ oxide", "nominal_atomic_percent": {"Al": 20.59, "Hf": 16.18, "O": 63.24}, "how_its_cells_were_made": "The learned potential PET-MAD-S 1.6 cooled 6 melts of about 99 atoms (starting temperature 3900 to 4400 K) at 86 to 97 K/ps, with its pressure corrected to DFT's, to 45% of their starting temperature, and then to 300 K in a few ps. VASP, in r²SCAN+rVV10 without spin, then relaxed each glass's atoms and volume at 0 K. Springs kept the hot anions from pairing. So fast a quench leaves more disorder than a real glass has, and the composition may really crystallise or unmix.", "cells": 6, "density": {"method": "The volume that VASP's r²SCAN+rVV10 gave after the learned potential's quench.", "known_error": "It was 4% from the measured density (root mean square) in 45 oxide glasses and dense films.", "g_per_cm3": 6.5}, "thermal_conductivity": {"method": "Calculated by the harmonic theory of Allen and Feldman, in r²SCAN+rVV10 without spin, by our plane-wave PAW DFT code. That relaxed each cell's atoms again at its volume, to 0.003 eV/Å, and found its force constants by perturbation theory, at 500 eV and Γ. They were interpolated to 4×4×4 wavevectors, with the long-ranged forces of the Born charges. A mode's diffusivity sums its couplings to the others by the heat flux, and we gave that sum's delta function a Gaussian's standard deviation of 1.3 to 1.4 meV, which is four spacings of the lower half of the modes. The modes have Bose–Einstein statistics, and the structure is frozen at every temperature. Anharmonicity, the long free paths of sound waves, any electrons' heat and a film's interfaces are left out.", "known_error": "It usually reads low, and it failed its check on films. For about 55 bulk oxide glasses at room temperature, it gave a median 0.8 of the measured value, and 0.65 to 1.1 for eight in ten. About a quarter of those were measured as diffusivities, which we multiplied by our own heat capacities. For 19 oxide and nitride films the median was 0.8 too, but that range was 0.5 to 1.6, and it predicted the changes between one laboratory's films no better than assuming none. In–Zn and In–Ga–Zn oxides read 0.45 to 0.75, and no oxide of Hf or Zr could be checked. Other temperatures are nearly unchecked, and the cold values can be much lower still, as Si₃N₄'s was at 100 K.", "numerical_tests": "In tests on three to fourteen oxide cells each, other k-points, a higher cutoff or HSE06 moved the value at 300 K by under 2%. Twice the atoms moved Al₂O₃'s by 2%, and SiO₂'s by −1 ± 8%. VASP's force constants, with our own sum, agreed within 3% in two cells.", "cautions": ["Some of these results are doubtful; see the notes after them."], "at_300_k_w_per_m_k": 0.949, "its_standard_error_over_the_cells": 0.02, "by_cell_at_300_k_w_per_m_k": {"1": 0.917, "2": 0.99, "3": 0.91, "4": 1.01, "5": 0.937, "6": 0.931}, "thermal_diffusivity_at_300_k_mm2_per_s": 0.374, "by_temperature_w_per_m_k": {"100 K": 0.385, "150 K": 0.582, "200 K": 0.74, "250 K": 0.86, "300 K": 0.949, "400 K": 1.06, "500 K": 1.13, "600 K": 1.17}, "notes_on_the_results": {"cautions": ["In cell 2, some interpolated modes away from Γ are imaginary, and are left out.", "In cell 2, halving or doubling the Gaussian changes the value at 100 K by 11%."]}}, "minimum_thermal_conductivity": {"method": "Cahill and Pohl's formula, for comparison, with the speeds of sound from Voigt's averages of VASP's r²SCAN+rVV10 elastic constants. For those a learned potential proposed how the ions follow a strain.", "known_error": "For about 75 oxides and nitrides, the value at 300 K was a median 1.0 times the measured one, and 0.7 to 1.6 for eight in ten. Such cells' Young's moduli average about a fifth under the measured ones, so the speeds are probably a tenth low.", "longitudinal_and_transverse_speeds_km_per_s": [5.62, 3.02], "at_300_k_w_per_m_k": 1.1, "at_high_temperature_w_per_m_k": 1.3}, "thermodynamics": {"method": "Our harmonic sums over the same r²SCAN+rVV10 modes of our DFT code, at constant volume.", "known_error": "They weren't checked against measurements. They leave out anharmonicity, expansion, the glass transition and the configurational entropy.", "heat_capacity_j_per_g_k": {"100 K": 0.137, "150 K": 0.22, "200 K": 0.29, "250 K": 0.347, "300 K": 0.39, "400 K": 0.447, "500 K": 0.481, "600 K": 0.503}, "vibrational_entropy_at_300_k_j_per_k_and_mole_of_atoms": 16.5, "zero_point_energy_mev_per_atom": 79.9}, "vibrations": {"method": "Our sums over the same harmonic r²SCAN+rVV10 modes and Allen–Feldman diffusivities of our DFT code, with the cells pooled. A participation ratio is 1 where all atoms share a mode's energy equally.", "known_error": "They weren't checked against measurements. In four cells of various glasses, VASP's wavenumbers agreed within about 5 cm⁻¹ (root mean square). So small a cell describes the lowest band poorly, and overstates a localised mode's participation ratio.", "columns": ["per cent of the modes", "their mean diffusivity in mm²/s", "per cent of the conductivity at 300 K", "their mean participation ratio at Γ", "per cent of the infrared intensity at Γ, by the Born charges of every cell"], "by_wavenumber_per_cm": {"0 to 100": [6.3, 0.618, 14.9, 0.16, 0.8], "100 to 200": [14.1, 0.363, 18.7, 0.27, 3.5], "200 to 300": [13.9, 0.388, 18.2, 0.43, 10.9], "300 to 400": [14.2, 0.391, 17.0, 0.43, 14.4], "400 to 500": [13.6, 0.355, 12.8, 0.4, 17.0], "500 to 600": [12.4, 0.32, 8.8, 0.36, 20.4], "600 to 700": [9.4, 0.275, 4.7, 0.3, 14.3], "700 to 800": [8.4, 0.255, 3.1, 0.24, 10.1], "800 to 900": [6.1, 0.23, 1.6, 0.17, 6.3], "900 to 1000": [1.4, 0.148, 0.2, 0.05, 2.0], "1000 to 1100": [0.2, 0.04, 0.0, 0.02, 0.2]}}, "dielectric_response": {"method": "Perturbation theory in r²SCAN+rVV10 by our DFT code, on a shifted 2×2×2 mesh, with the ions' part from the harmonic modes at Γ. One soft mode can dominate that part in a cell, so these are medians over every cell.", "known_error": "These weren't themselves checked against measurements. In 356 oxide cells both constants were a median 2% above those of a method in VASP, whose static constant erred by about 25% against measured oxides. That one was 1.6 to 1.8 times too high for five of nine films with much La or Zr, and only 0.4 to 0.6 of the four highest measured constants, those of Nb₂O₅, SrTa₂O₆, LaLuO₃ and a bismuth borate.", "electronic_dielectric_constant": 3.58, "static_dielectric_constant": 14.3, "mean_born_charges_e": {"Al": 2.94, "Hf": 4.69, "O": -2.16}}, "run_times": ["r²SCAN+rVV10 relaxation, perturbation theory with a field and Allen–Feldman sums in our DFT code, 6 runs (98 to 103 atoms): 509 to 624 s each on 16 vCPUs (AMD EPYC)."]}